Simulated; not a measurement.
{"material": "A free film of monoclinic (P2₁/c) HfO2 with (100) faces, 6 layers of cations thick, with its lattice free, bare", "series": ["A free film of monoclinic (P2₁/c) HfO2 with (100) faces, 6 layers of cations thick, bare. What changes is the strain.", "A free film of HfO2 with faces that come from the fluorite cube's {100}, 6 layers of cations thick, with its lattice free, bare. What changes is the phase and its face.", "A free film of a compound in the phase monoclinic (P2₁/c) with (100) faces, 6 layers of cations thick, with its lattice free, bare. What changes is the compound."], "method": "Plane-wave PAW DFT in VASP 6.6.1, with static nuclei and a 600 eV cutoff, on a neutral periodic film of Hf12O24 with 14 Å of vacuum and a dipole correction. It was cut from the crystal's r²SCAN+rVV10 structure (indexed on a cell of 5.087, 5.183 and 5.249 Å at 90.0°, 99.3° and 90.0°), with a face of 5.183 × 5.249 Å at 90.0°. Energies are on a 2×2 k-mesh that is shifted off Γ. Levels are on a 2×2 one with Γ, which can miss a band's edge, and so are HSE06's energies, as differences from r²SCAN+rVV10's. One-shot HSE06 is HSE06's energy and levels on r²SCAN+rVV10's orbitals, without self-consistency. There is no vibrational energy, substrate or electrode. It began as the film that was found at that lattice with the help of the learned potential PET-MAD, whose search is in its own record, and r²SCAN+rVV10 then relaxed its atoms and its face's cell, with steps from PET-MAD. Areas are those before that, and its bonds are compared with the crystal's with that strain undone. Every atom was free, with no symmetry. The other functionals' values are single points on that structure and on its crystal's. By our own marks, a film keeps its phase if at most a twentieth of its middle layers' bonds break, as few are new, and as vectors they lie within 0.42 Å of the crystal's on average. A bond that moves by over 1.2 Å counts as broken.", "known_errors": ["r²SCAN+rVV10's bare surface energies, as means over Wulff shapes, against 17 measured on oxides, nearly all by calorimetry on powders: 28% off on average (our mark is 25%), and 7 are too large in size; the changes between them are 79% off (mark 50%), and 37 of 49 go the right way. This missed our marks. The measurements disagree too: monoclinic ZrO2 has 3.45 J/m² by its heat of solution (Radha et al., 2009), and 1.93 by that of adsorbing water (Drazin and Castro, 2015).", "r²SCAN+rVV10's shifts of the outer atoms, against 18 from diffraction on TiO2, Al2O3, MgO and ZnO: 64% off on average (our mark is 40%), and 12 are too large in size; 16 of 18 have the right sign. This missed our marks.", "The crystals' ionisation energies in HSE06, one-shot or self-consistent, against 9 from photoemission on oxides and GaN: 7% off on average (our mark is 10%), and 3 are too large in size; the changes between them are 71% off (mark 50%), and 24 of 27 go the right way. This missed our marks.", "A search with twice the effort, from another seed, found a lower form, by over 0.02 J/m², in 0 of 40 bare films that keep their phase. The largest gain was 0.00 J/m², or 0% of their mean surface energy.", "The records give the forms so found, but a film with no such start may have missed as much.", "In PBEsol, Quantum ESPRESSO's energies for each area differ from VASP's by 1.1% on average, in 82 of our bare films.", "On average over the 348 of our bare HfO2 films that had both, one-shot HSE06 differs from self-consistent HSE06 by 0.3% in the energy for each area, +0.05 eV (+0.6%) in the ionisation energy and +0.13 eV (+2.5%) in the gap.", "Another code, our DFT code, with its own PAW files, puts the polar, antipolar and tetragonal crystals' r²SCAN+rVV10 energies over the monoclinic's within 2.1 meV per cation of VASP's, and within 3.5%."], "thickness_at_the_crystal's_density_nm": 1.51, "r²SCAN+rVV10_phase": "Of the 40 bonds that its middle has as cut, it has broken 0, and it has made 0 new. As vectors they lie 0.03 Å from the crystal's. The coordination there is 6.8. So it keeps its phase.", "energies": {"about": "The film's energy over that of its crystal, for the area of its two faces, so it's their mean.", "surface_energy_J_per_m2": {"r²SCAN+rVV10": 2.199, "r²SCAN": 1.962, "PBEsol": 1.813, "LDA": 2.031, "one-shot HSE06": 1.823, "HSE06": 1.818, "spread_as_percent_of_the_main_value": 18}, "the_compound's_usual_phase": "monoclinic (P2₁/c)", "the_film's_energy_over_that_phase's_crystal_meV_per_cation": {"r²SCAN+rVV10": 622.4, "r²SCAN": 555.2, "PBEsol": 513.2, "LDA": 574.7, "one-shot HSE06": 515.8, "HSE06": 514.6}}, "r²SCAN+rVV10_stress": {"principal_strains_percent": [0.33, -0.44], "energy_gained_by_freeing_the_lattice_meV_per_cation": 0.6}, "levels_eV": {"the_top's_vacuum_over_the_bottom's": {"r²SCAN+rVV10": 0.0, "r²SCAN": 0.0, "PBEsol": 0.0, "LDA": 0.0, "HSE06": 0.0}, "about_the_edges": "Against the vacuum beside each face. The film's own edges are its last filled and first empty levels, wherever in the film they lie. The crystal's edges are those of the bulk, placed by the mean potential at the middle layers' cations, so they leave out surface states and confinement.", "the_film's_own_edges": {"r²SCAN+rVV10": {"top": {"ionisation_energy": 7.58, "electron_affinity": 3.38}, "bottom": {"ionisation_energy": 7.58, "electron_affinity": 3.39}, "gap": 4.19}, "one-shot HSE06": {"top": {"ionisation_energy": 8.31, "electron_affinity": 2.93}, "bottom": {"ionisation_energy": 8.31, "electron_affinity": 2.93}, "gap": 5.38}, "HSE06": {"top": {"ionisation_energy": 8.29, "electron_affinity": 3.04}, "bottom": {"ionisation_energy": 8.29, "electron_affinity": 3.04}, "gap": 5.25}}, "the_crystal's_edges": {"r²SCAN+rVV10": {"top": {"ionisation_energy": 7.94, "electron_affinity": 3.38}, "bottom": {"ionisation_energy": 7.94, "electron_affinity": 3.38}, "gap": 4.55}, "one-shot HSE06": {"top": {"ionisation_energy": 8.68, "electron_affinity": 2.92}, "bottom": {"ionisation_energy": 8.68, "electron_affinity": 2.92}, "gap": 5.76}, "HSE06": {"top": {"ionisation_energy": 8.68, "electron_affinity": 3.02}, "bottom": {"ionisation_energy": 8.68, "electron_affinity": 3.02}, "gap": 5.66}}}, "r²SCAN+rVV10_structure": {"about": "Coordinations are Hoppe's effective ones, with their weighted bond lengths. An anion's charge is Bader's, with its hydrogens'. A face's anions are those down to 1.2 Å under its outer layer of cations.", "space_group_within_0.05_A": "P2_1/c", "its_cut_leaves_two_like_faces": true, "the_crystal": {"coordination": 6.8, "bond_A": 2.125, "bader_charge_e": 2.65, "anions": ["4 O on 3 cations at 2.08 Å, -1.30 e", "4 O on 4 cations at 2.19 Å, -1.35 e"]}, "layers_of_cations_from_the_top": {"coordination": [5.3, 6.7, 6.8, 6.8, 6.7, 5.3], "bond_A": [2.074, 2.12, 2.124, 2.124, 2.12, 2.074], "bader_charge_e": [2.57, 2.64, 2.65, 2.65, 2.64, 2.57]}, "spacings_between_them_A": [2.194, 2.79, 2.238, 2.79, 2.194], "their_changes_from_the_crystal's_percent": [-2.0, 0.3, 0.0, 0.3, -2.0], "each_face's_anions_and_any_foreign_ones_inside": {"top": ["2 O on 2 cations at 1.97 Å, -1.22 e", "2 O on 4 cations at 2.23 Å, -1.38 e"], "bottom": ["2 O on 2 cations at 1.97 Å, -1.22 e", "2 O on 4 cations at 2.23 Å, -1.38 e"]}, "cell_A": [[5.16, 0.0, 0.0], [0.0, 5.266, 0.0], [0.0, 0.0, 28.2]], "fractional_positions": {"O": "0.8248 0.0444 0.7526; 0.6780 0.5445 0.7526; 0.2644 0.9919 0.6897; 0.2385 0.4919 0.6897; 0.7455 0.9627 0.6655; 0.7575 0.4627 0.6655; 0.1626 0.8871 0.6022; 0.3403 0.3871 0.6022; 0.6602 0.7304 0.5760; 0.8429 0.2305 0.5760; 0.2429 0.6487 0.5097; 0.2601 0.1487 0.5097; 0.7429 0.1263 0.4903; 0.7600 0.6263 0.4903; 0.1601 0.0447 0.4240; 0.3427 0.5448 0.4240; 0.6627 0.8881 0.3979; 0.8403 0.3881 0.3978; 0.2455 0.8127 0.3345; 0.2574 0.3127 0.3345; 0.7644 0.7834 0.3103; 0.7385 0.2833 0.3103; 0.3249 0.7308 0.2474; 0.1781 0.2309 0.2474", "Hf": "0.5709 0.2399 0.7164; 0.9321 0.7400 0.7164; 0.4520 0.7213 0.6386; 0.0509 0.2213 0.6386; 0.9571 0.8946 0.5397; 0.5458 0.3946 0.5397; 0.4571 0.8805 0.4603; 0.0458 0.3805 0.4603; 0.9520 0.0539 0.3614; 0.5509 0.5539 0.3614; 0.4321 0.0354 0.2836; 0.0709 0.5353 0.2836"}}, "run_times": ["a crystal's r²SCAN+rVV10 relaxation in VASP, with steps from PET-MAD (12 atoms): 473 s on 16 vCPUs (AMD EPYC).", "a search of the faces with the learned potential PET-MAD, 3 runs (36 atoms): 113 to 415 s each on 16 vCPUs (AMD EPYC, Intel Xeon).", "a film's r²SCAN+rVV10 relaxation in VASP, with steps from PET-MAD, 4 runs (36 atoms): 467 to 580 s each on 16 vCPUs (AMD EPYC, Intel Xeon).", "relaxations with the learned potential PET-MAD, 2 runs (36 atoms): 23 to 24 s each on 8 vCPUs (AMD EPYC, Intel Xeon).", "a film's single points in VASP, in r²SCAN+rVV10, r²SCAN, PBEsol and the LDA, with Bader's charges by critic2 (36 atoms): 688 s on 16 vCPUs (AMD EPYC).", "a film's one-shot HSE06 single point in VASP, after one in r²SCAN+rVV10 (36 atoms): 458 s on 16 vCPUs (AMD EPYC).", "a film's HSE06 single point in VASP, after one in r²SCAN+rVV10 (36 atoms): 2,249 s on 32 vCPUs (AMD EPYC).", "a crystal's single points in VASP, in r²SCAN+rVV10, r²SCAN, PBEsol and the LDA, with Bader's charges by critic2 (12 atoms): 158 s on 8 vCPUs (AMD EPYC).", "a crystal's one-shot HSE06 single point in VASP, after one in r²SCAN+rVV10, 2 runs (12 atoms): 101 to 135 s each on 8 vCPUs (AMD EPYC).", "a crystal's HSE06 single point in VASP, after one in r²SCAN+rVV10 (12 atoms): 631 s on 16 vCPUs (AMD EPYC).", "a crystal's single points in VASP, in r²SCAN+rVV10, r²SCAN, PBEsol and the LDA, with Bader's charges by critic2 (12 atoms): 176 s on 16 vCPUs (AMD EPYC).", "a crystal's HSE06 single point in VASP, after one in r²SCAN+rVV10 (12 atoms): 583 s on 32 vCPUs (AMD EPYC)."]}